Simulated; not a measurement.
{"formula": "Bi2Se3", "space_group": "R-3m", "property": "barrier to an ion's migration", "of": {"ion": "Bi", "charge": 3, "mechanism": "vacancy", "path": "the easiest that leads in all three directions"}, "method": {"name": "r²SCAN+rVV10 in a supercell, on paths from nudged elastic bands in the learned potential PET-MAD", "program": "The DFT code, with UPET 0.3.1 and ASE 3.30 for the paths"}, "notes": ["The barrier is the least energy, above the lowest form of one isolated vacancy, at which the hops that were found join into one network in three directions. The energy to make the vacancy, its binding to other defects, and zero-point motion are left out.", "The supercell has 80 atoms and repeats every 13.7 Å, with the crystal's lattice held. The vacancy is made by removing Bi³⁺, against a uniform background charge, so no polaron goes with it. A real vacancy may take a lower charge than that.", "The potential's own values and the size corrections come from structures that the learned potential PET-MAD relaxed and DFT didn't. The potential was trained on r²SCAN, and has no notion of charge.", "Each energy has its own size correction, for the strain between the defect and its periodic copies, which the potential finds in a cell of 320 atoms. By a sum over point charges, the charge's interaction with its copies makes the barrier too high by about 1.4 eV divided by the static permittivity, which wasn't calculated.", "The search follows a limited number of forms and hops, and can miss a lower path.", "Fixed settings of the search for hops, unless a run says otherwise: BFGS relaxes the defect's forms to 0.015 eV/Å or for 150 steps, whichever comes first. A band starts with 5 to 9 images between its ends, and has springs of 1 eV/Å² and the improved tangent. FIRE moves it to 0.3 eV/Å or for 25 steps, and then, with its top image climbing and looser limits for the others, to 0.04 eV/Å or for 80 steps. A band that passes a resting place is split there. A top image that hasn't settled is then moved on its own, by BFGS. A hop is given up if its ends relax to other places, if over 0.12 eV/Å is left on its top image, or if an atom jumps over 2.2 Å between images. In a larger cell BFGS relaxes each form and saddle to 0.01 eV/Å or for 110 steps, with a saddle kept from moving along its band. Any band still running 120 minutes into the search is stopped, and so is any relaxation at 180 minutes.", "Fixed settings of DFT's correction of a hop: it takes up to 10 quasi-Newton steps, which start from the potential's force constants and move no atom over 0.2 Å. They end once the next is predicted to change the energy by under 0.02 eV, or 0.06 after the last that is allowed, and that change is added. A saddle whose first forces reach 0.15 eV/Å (rms) is also tested by a step off it, if any step is left.", "The values leave out spin–orbit coupling.", "The remaining notes are on the crystal's structure and ground state.", "Without spin–orbit coupling, the gap in r²SCAN+rVV10 of a compound of Pb, Bi or Po can be far wider than the real one, as it is in PbTe and Bi₂Te₃.", "With spin–orbit coupling a gap in r²SCAN+rVV10 is usually too narrow, so it needn't be nearer the real one than the gap without."], "caution": "Some of these results are doubtful; see the notes after them.", "structure": {"cell": {"a": 4.144, "c": 29.347}, "sites": [["Bi", "6c", 0, 0, 0.3992], ["Se", "3a", 0, 0, 0], ["Se", "6c", 0, 0, 0.2145]], "relaxed_in": "r²SCAN+rVV10", "starting_structure": "a measured one from the Crystallography Open Database"}, "values": {"barrier_in_all_three_directions_eV": 1.88, "hops_calculated_in_DFT": [{"between": "two Bi sites", "length_Å": 4.55, "saddle_above_the_lowest_form_eV": 1.88}], "neighbours_of_the_moving_ion": {"at_the_limiting_saddle": "6 Se at 2.76 to 3.15 Å and 4 Bi at 3.71 Å", "nearest_other_atom_there": "Se at 4.70 Å", "nearest_Se_there_had_they_not_moved": "2.07 to 3.69 Å", "nearest_Se_when_it_is_on_its_lattice_site": "6 at 2.85 to 3.08 Å"}, "size_correction_in_the_barrier_eV": 0.04, "by_the_learned_potential_alone": {"barrier_in_all_three_directions_eV": 1.96, "energies_along_the_limiting_hop_without_size_correction_eV": [0.0, 0.24, 0.93, 1.56, 1.81, 1.92, 1.78, 1.48, 0.85, 0.24, 0.0], "limiting_hop_bows_by_Å": 0.2}}, "ground_state": {"method": "r²SCAN+rVV10", "program": "dft", "energy_above_hull_meV_per_atom": 0, "magnetic_order": "none"}, "notes_on_the_results": {"notes": ["The path also needs 1 other kind of hop, with a lower saddle, which this calculation left to the potential.", "On the potential's vacancy and saddle, r²SCAN+rVV10 found forces of 0.12 eV/Å (rms). Relaxing them in r²SCAN+rVV10 moved atoms by up to 0.06 Å. That took 1 step for the vacancy and 1 step for the saddle.", "The easiest path, which crosses the crystal in the ab plane, takes 1.35 eV, by a calculation that rests partly on structures which only the potential relaxed.", "To the potential this lattice is squeezed, with a mean pressure of 0.8 GPa, which can shift its own values.", "In the supercell the potential has 1.28 eV for the saddle that limits its own easiest path, and on the same structures, with no atom moved, a second potential, PET-OMat, has 1.26 eV."]}, "run_times": {"this_property": ["The learned potential PET-MAD, relaxations and nudged elastic bands for a vacancy's hops (79 atoms, at least 4 paths, minima and saddles relaxed again with 319 atoms): 8.8 min on 16 vCPUs (AMD EPYC).", "The learned potential PET-MAD, finite-difference Hessian to precondition DFT's steps, 2 runs (79 atoms): 75 to 93 s each on 4 vCPUs (AMD EPYC).", "r²SCAN+rVV10 single point, 4 runs (79 atoms, 4 k-points, charged cell): 68 s to 2.8 min each on 16 vCPUs, summing to 7.0 min.", "Together these used 4.4 vCPU-hours."]}}